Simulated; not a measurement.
{"formula": "K4TlCl5", "space_group": "Immm", "property": "band gap", "method": {"name": "HSE06, without phonons or spin–orbit coupling, but for the values that name the coupling", "program": "dft", "known_error": "In our tests on ten halides of Tl or Pb, HSE06 without spin–orbit coupling missed the measured gap by 0.3 eV on average, either way."}, "notes": ["HSE06's band edges were sought on its k-mesh, at points where the ground state's bands lie at or near their edges, and where its own levels pointed to a narrower gap. So a place that symmetry doesn't fix is usually taken from those bands, and is only rough.", "The change that spin–orbit coupling makes to the gap is from HSE06 made self-consistent with it.", "In our tests on five halides of Tl or Pb, HSE06's gap with the coupling was 0.4 to 1.0 eV narrower than the measured one.", "Coordinates of k are in the reciprocal axes of the conventional cell."], "structure": {"cell": {"a": 4.417, "b": 6.261, "c": 22.201}, "sites": [["K", "4i", 0, 0, 0.2019], ["K", "4i", 0, 0, 0.4002], ["Tl", "2a", 0, 0, 0], ["Cl", "2d", 0.5, 0, 0.5], ["Cl", "4j", 0.5, 0, 0.1039], ["Cl", "4j", 0.5, 0, 0.301]], "relaxed_in": "r²SCAN+rVV10", "starting_structure": "a calculated one from the Alexandria database"}, "values": {"band_gap_eV": 4.81, "gap_type": "indirect", "valence_top_at": "near k = (0.27, 0.5, 0.33)", "conduction_bottom_at": "zone-boundary point k = (0, 0.5, 0.5)", "least_direct_gap_eV": 4.87, "least_direct_gap_at": "zone-boundary point k = (0, 0.5, 0.5)", "band_gap_with_spin_orbit_eV": 4.38, "least_direct_gap_with_spin_orbit_eV": 4.43}, "ground_state": {"method": "r²SCAN+rVV10", "program": "dft", "energy_above_hull_meV_per_atom": 8, "band_gap_eV": 4.27, "band_gap_with_spin_orbit_eV": 3.81, "magnetic_order": "none"}, "run_times": {"this_property": ["HSE06 single point with band energies, 2 runs (10 atoms, 15 k-points): 7 s (bands at 3 k-points) and 19 s (bands at 7 k-points) on 16 vCPUs (Intel Xeon).", "HSE06+SOC single point with band energies (10 atoms, 15 k-points, bands at 3 k-points): 28 s on 16 vCPUs (AMD EPYC).", "Together these used 14 vCPU-minutes."]}}